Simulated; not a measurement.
{"formula": "Be2GeSiAs4", "space_group": "I-4", "property": "effective masses", "method": {"name": "r²SCAN without spin–orbit coupling or phonons, as the bare bands' conductivity masses, averaged over each edge's carriers at 300 K", "program": "The DFT code and BoltzTraP2 26.3.1", "known_error": "In our tests against HSE06 with spin–orbit coupling, r²SCAN's mean masses were 8% off for the electrons of 12 semiconductors and 13% off for the holes of nine, which were mostly too light."}, "notes": ["A carrier's mass is the harmonic mean over directions.", "The distance to the next band is the least at one k-point, among the states within 0.1 eV of the edge.", "Spin–orbit coupling splits a degenerate valence top, and can make the holes' density-of-states mass lighter.", "Coordinates of k are in the reciprocal axes of the conventional cell."], "structure": {"cell": {"a": 5.367, "c": 10.745}, "sites": [["Be", "2a", 0, 0, 0], ["Be", "2c", 0, 0.5, 0.25], ["Ge", "2b", 0, 0, 0.5], ["Si", "2d", 0, 0.5, 0.75], ["As", "8g", 0.2274, 0.2441, 0.1273]], "relaxed_in": "r²SCAN", "starting_structure": "a calculated one from the Open Quantum Materials Database"}, "values": {"electron_mass_mₑ": 0.34, "electron_masses_by_direction_mₑ": {"in the ab plane": 0.31, "along c": 0.44}, "electron_density_of_states_mass_mₑ": 0.33, "effective_density_of_conduction_states_at_300_K_per_cm3": 4.7e+18, "conduction_bottom_at": "zone-boundary point k = (0, 0, 1)", "distance_to_the_next_conduction_band_eV": 0.47, "hole_mass_mₑ": 0.34, "hole_masses_by_direction_mₑ": {"in the ab plane": 0.33, "along c": 0.35}, "hole_density_of_states_mass_mₑ": 0.94, "effective_density_of_valence_states_at_300_K_per_cm3": 2.3e+19, "valence_top_at": "Γ", "distance_to_the_next_valence_band_eV": 0.0}, "ground_state": {"method": "r²SCAN", "program": "dft", "energy_above_hull_meV_per_atom": 0, "magnetic_order": "none"}, "notes_on_the_results": {"notes": ["Two bands meet at the valence top.", "The remaining notes are on the crystal's structure and ground state.", "At its size, the gap in r²SCAN is typically 20 to 40% too narrow, by our tests, and can be under half the real one."]}, "run_times": {"this_property": ["r²SCAN single point with band energies, 2 runs (8 atoms, 128 k-points): 9 s (bands at 67 k-points) and 22 s (bands at 144 k-points) on 4 vCPUs (AMD EPYC).", "r²SCAN single point with band energies, 4 runs (8 atoms, 128 k-points): from 7 s (bands at 255 k-points) to 10 s (bands at 320 k-points) on 16 vCPUs (AMD EPYC), summing to 34 s.", "BoltzTraP2, band interpolation and Boltzmann transport (8 atoms, 4 bands, 685 irreducible k-points): 29 s on 4 vCPUs (Intel Xeon).", "Together these used 13 vCPU-minutes."]}}